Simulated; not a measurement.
{"formula": "HgZnS2", "space_group": "Cm", "property": "point defect", "of": {"defect": "S on Hg's site", "site": ["Hg", "2a", 0, 0, 0]}, "method": {"name": "r²SCAN supercell at one k-point, searched from several starting structures in PBEsol, corrected for its size, and set against HSE06's band edges", "program": "VASP 6.6.1, with our DFT code for the band edges and the permittivity, and pydefect 0.10.1 for the correction"}, "caution": "Some of these results are doubtful; see the notes after them.", "values": {"host_band_gap_eV": 1.52, "stable_charges": [2, 1, 0], "further_charges_may_be_stable": true, "transition_levels": [{"charges": "+2/+1", "above_valence_band_eV": 0.09, "below_conduction_band_eV": 1.43}, {"charges": "+1/0", "above_valence_band_eV": 0.7, "below_conduction_band_eV": 0.82}], "formation_energy_with_fermi_level_at_valence_band_top_eV": {"+2": 0.84, "+1": 0.93, "0": 1.64}, "formation_energy_with_fermi_level_in_mid_gap_eV": 1.64, "growth_for_these_energies": {"favours_the_defect": "most", "chemical_potentials_from_elements_at_0_K_eV": {"S": 0.0, "Hg": -0.48}, "in_equilibrium_with": ["the phases into which the crystal would decompose, in its place", "elemental S", "solid HgS from the Materials Project"]}, "opposite_growth": {"chemical_potentials_from_elements_at_0_K_eV": {"S": -0.48, "Hg": 0.0}, "in_equilibrium_with": ["the phases into which the crystal would decompose, in its place", "elemental Hg", "solid HgS from the Materials Project"], "adds_to_formation_energy_eV": 0.96}, "unpaired_electrons": {"+2": 0, "+1": 1, "0": 0}, "capture_of_a_carrier": {"charge_before": 1, "captures": "electron", "zero_phonon_line_eV": 0.82, "relaxation_energy_eV": 0.31, "mean_phonon_energy_meV": 29, "huang_rhys_factor": null, "classical_barrier_to_nonradiative_capture_eV": 0.21, "emission_peak_if_radiative_eV": 0.51, "emission_width_at_300_K_eV": 0.31}}, "structure": {"cell": {"a": 13.21, "b": 3.96, "c": 6.98, "beta": 99.4}, "sites": [["Hg", "2a", 0, 0, 0], ["Hg", "2a", 0.2428, 0, 0.7271], ["Zn", "2a", 0.4916, 0, 0.4785], ["Zn", "2a", 0.7483, 0, 0.2392], ["S", "2a", 0.1968, 0, 0.0686], ["S", "2a", 0.4386, 0, 0.7799], ["S", "2a", 0.6703, 0, 0.5165], ["S", "2a", 0.9279, 0, 0.317]], "relaxed_in": "r²SCAN", "starting_structure": "a calculated one from the Alexandria database"}, "ground_state": {"method": "r²SCAN", "program": "our DFT code", "energy_above_hull_meV_per_atom": 29, "magnetic_order": "none"}, "notes_on_the_results": {"notes": ["Charges from +4 to 0 were calculated, in a supercell of 48 atoms whose images lie 10.6 Å apart. There, at one mean-value k-point, away from Γ, VASP relaxed 19 defect structures with PBEsol, and then, with r²SCAN, the best at each charge that the defect held. A relaxation stops, often at its first step in the second functional, once it is predicted to gain under 4 meV more in the first or 8 meV in the second, and that gain is counted. One that runs out of steps may have up to 50 meV left. The size correction (after Kumagai and Oba) uses a static permittivity of 12.5 to 16.0 by axis. Of two sites it is on the one that is lowest at a charge of +4, by 0.15 eV in PBEsol. Its other charges were started only there, and on another site its levels may differ.", "Aligned by the mean electrostatic potential, HSE06's valence-band top lies 0.38 eV below r²SCAN's, and its conduction-band bottom 0.24 eV above r²SCAN's, whose gap is 0.90 eV with the supercell's settings. These values leave out spin–orbit coupling, which hardly changes the ground state's gap. Unless it is said below, a deep level stays put while those edges move, so its depth changes by that edge's shift.", "At a charge of +2, it has 2 S at 2.02 Å, where Hg had 4 S at 2.56 Å (of which 2 S are now 2.78 to 2.93 Å away), and lies 0.4 Å off the site. At a charge of +1, with one unpaired electron and 37% of the atoms' spin on one S, it has 2 S at 2.05 Å, where Hg had 4 S at 2.56 Å (of which 2 S are now 3.00 to 3.08 Å away), and lies 0.7 Å off the site. At a charge of 0, it has 2 S at 2.11 Å, where Hg had 4 S at 2.56 Å (of which 2 S are now 3.00 to 3.35 Å away), and lies 0.8 Å off the site.", "These energies put the crystal 29 meV per atom above its competing phases of other formulas, which is within the functional's error, so it is taken as level with them, which narrows the chemical potentials' range or fixes them.", "At a charge of +1 the defect can capture an electron from the conduction-band bottom, which frees 0.82 eV. The atoms then move, by 5.3 amu^½ Å in mass-weighted distance, and give 0.31 eV to phonons, so the emission peaks at 0.51 eV. Of that relaxation, 0.14 eV is the correction for the cell's size, mostly for the ions' polarisation beyond it. The motion and its forces are only those within the cell. By the forces that set off that motion, the phonons' mean energy is 29 meV, and so the Huang–Rhys factor is 11. That makes the band 0.22 eV wide at half its height in the cold, and 0.31 eV at 300 K. The two states' parabolas cross 0.21 eV up, which is the classical barrier to capture without light. Any error in HSE06's gap passes into these energies. Stiff modes rule the phonons' mean energy, and far softer ones the atoms' motion, so that Huang–Rhys factor can't be trusted. In our tests in GaN, this method's emission peaks were 0.15 to 0.9 eV too low.", "No run was made at a negative charge, since the search stops where PBEsol shows no level of the defect's own for more electrons, so such a state isn't ruled out. That near the valence-band top, and at so high a charge, (+2/+1) may not lie in the gap at all, given the error of the correction for the cell's size.", "The level (+2/+1) lies inside r²SCAN's own valence band, and would leave the gap if it moved with that edge to HSE06's. Only the nearest neighbours are listed, so longer bonds may be left out.", "The remaining notes are on the crystal's structure and ground state.", "Without spin–orbit coupling, a narrow gap in r²SCAN of a compound of Sb, Te, Hg or Tl can be too wide as well as too narrow."], "on_the_method": {"known_error": "This sort of defect wasn't checked systematically, but donors' levels deeper than 0.1 eV were 0.4 eV from measured ones on average, and anion vacancies' 0.6 eV; formation energies were 0.5 eV off for Schottky and Frenkel pairs, nearly all in halides, and a like calculation of neutral oxygen vacancies was 0.8 eV off."}}, "run_times": {"this_property": ["Our DFT code, r²SCAN single point (8 atoms, 60 k-points): 12 s on 4 vCPUs (Intel Xeon).", "Our DFT code, HSE06 single point (8 atoms, 80 k-points): 56 s on 16 vCPUs (Intel Xeon).", "Our DFT code, r²SCAN single point with band energies (8 atoms, 135 k-points, bands at 4 k-points): 21 s on 4 vCPUs (Intel Xeon).", "Our DFT code, r²SCAN DFPT Γ-point phonons, permittivity and Born charges with their ground state (8 atoms, 128 k-points, further k-points of its own for the field's response): 67 s on 16 vCPUs (AMD EPYC).", "pydefect, finite-size charge corrections, 17 runs: 2 to 4 s each on 4 vCPUs, summing to 41 s.", "Its runs, timed or not, include those on the perfect crystal, and any on an element, but not those behind its hull of competing phases."]}}